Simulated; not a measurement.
{"formula": "InGeTe3", "space_group": "P-31m", "property": "point defect", "of": {"defect": "I on Te's site"}, "method": {"name": "HSE06 supercell at one k-point, with the atoms held where r²SCAN+rVV10 left them after a search in PBEsol, and corrected for its size", "program": "VASP 6.6.1, with our DFT code for the band gap and the permittivities, and pydefect 0.10.1 for the correction", "known_error": "Twenty donors' levels were 0.13 eV from measured ones on average, but the eight deeper than 0.1 eV were 0.3 off and the worst 1.2."}, "notes": ["Charges from +1 to −1 were calculated, in a supercell of 50 atoms whose images lie 10.2 Å apart. There, at one mean-value k-point, away from Γ, VASP relaxed twelve defect structures with PBEsol, and then, with r²SCAN+rVV10, the best at each charge that the defect held. A relaxation stops, often at its first step in the second functional, once it is predicted to gain under 4 meV more in the first or 8 meV in the second, and that gain is counted. One that runs out of steps may have up to 50 meV left. The size correction (after Kumagai and Oba) uses a static permittivity of 10 to 22 by axis.", "Only the nearest neighbours are listed, so longer bonds may be left out.", "A shallow level's depth isn't the hybrid's own, since the model takes its mass and permittivity from the study in r²SCAN.", "The remaining notes are on the crystal's structure and ground state.", "Without spin–orbit coupling, a narrow gap in r²SCAN+rVV10 of a compound of Sb, Te, Hg or Tl can be too wide as well as too narrow.", "With spin–orbit coupling a gap in r²SCAN+rVV10 is usually too narrow, so it needn't be nearer the real one than the gap without."], "values": {"host_band_gap_eV": 1.05, "stable_charges": [1, 0], "transition_levels": [{"charges": "+1/0", "above_valence_band_eV": 1.04, "below_conduction_band_eV": 0.01, "kind": "shallow donor"}]}, "structure": {"cell": {"a": 7.145, "c": 7.215}, "sites": [["In", "2c", "1/3", "2/3", 0], ["Ge", "2e", 0, 0, 0.1667], ["Te", "6k", 0.3468, 0, 0.2639]], "relaxed_in": "r²SCAN+rVV10", "starting_structure": "a calculated one, made by putting other elements into a structure from the Materials Project or the Crystallography Open Database and relaxing it with the learned potential PET-OMat"}, "ground_state": {"method": "r²SCAN+rVV10", "program": "our DFT code", "energy_above_hull_meV_per_atom": 0, "magnetic_order": "none"}, "notes_on_the_results": {"notes": ["VASP then ran HSE06 on four of the defect's structures and on the perfect cell, with the atoms held. Those are the states that were stable in r²SCAN or might become so, and the hybrid hasn't tested any other charge. The valence-band top is the perfect cell's highest level, moved by r²SCAN's step from its k-point to the true top, and the gap of 1.1 eV is HSE06's by our DFT code. These values leave out spin–orbit coupling, which narrows the ground state's gap by 0.24 eV.", "As the Fermi level rises through the gap, the defect's charge goes from +1 to 0. (+1/0) is shallow: no deeper state of its electron was found, and a hydrogen-like model with a calculated band mass of 0.27 free-electron masses binds it by roughly 0.013 eV. No negative state was found to be stable in the gap (though the crossing (+1/−1) lies only 0.07 eV inside the conduction band).", "Counting from the valence-band top, the study from r²SCAN+rVV10's energies, in the same gap, has (+1/0) shallow, about 0.013 eV from the conduction-band bottom by a hydrogen-like model.", "At a charge of +1, it has 1 Ge at 2.63 Å, where Te had 1 Ge at 2.58 Å and 2 In at 3.01 Å (of which 2 In are now 3.41 to 3.44 Å away)."]}, "run_times": {"this_property": ["Our DFT code, r²SCAN single point, 2 runs (10 atoms): 10 s (4×4×4 k-mesh) and 15 s (150 k-points) on 4 vCPUs (AMD EPYC).", "Our DFT code, r²SCAN single point with band energies (10 atoms, 81 k-points, bands at 65 k-points): 20 s on 16 vCPUs (Intel Xeon).", "Our DFT code, r²SCAN single point with band energies, 4 runs (10 atoms): from 11 s (4×4×4 k-mesh, bands at 4 k-points) to 24 s (81 k-points, bands at 54 k-points) on 4 vCPUs (AMD EPYC), summing to 68 s.", "Our DFT code, HSE06 single point with band energies (10 atoms, 4×4×4 k-mesh, bands at 5 k-points): 2.1 min on 16 vCPUs (AMD EPYC).", "Our DFT code, r²SCAN DFPT Γ-point phonons, permittivity and Born charges with their ground state (10 atoms, 81 k-points, further k-points of its own for the field's response): 75 s on 16 vCPUs (AMD EPYC).", "pydefect, finite-size charge corrections, 13 runs: 2 to 3 s each on 4 vCPUs, summing to 27 s.", "Its runs, timed or not, include those on the perfect crystal, and the semilocal search for the defect's structures."]}}